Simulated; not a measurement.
{"formula": "NiCuSb4", "space_group": "P2_1/c", "property": "Bader charges", "method": {"name": "r²SCAN, with Bader's analysis of the density", "program": "our DFT code", "known_error": "In our tests on over 100 crystals, our DFT code's and VASP's mean charges of an element differed by 0.01 e in the median, and by about 0.3 e at most, in perchlorates, where our DFT code's match a calculation with all the electrons."}, "notes": ["A Bader charge is not an oxidation state: in a salt it's usually smaller, and in an alloy it also counts how the atoms share the space.", "Our own script averages the atoms' charges, and gives any maximum of the density on a bond between two like atoms of a non-metal or metalloid to those atoms.", "Electrons between the atoms, as in an electride, count as an atom's unless the density has a maximum there.", "The values leave out spin–orbit coupling."], "values": {"mean_charges_e": {"Ni": -0.28, "Cu": -0.13, "Sb": 0.1}, "mean_basin_volumes_Å3": {"Ni": 14.1, "Cu": 14.8, "Sb": 24.9}}, "structure": {"cell": {"a": 6.363, "b": 6.35, "c": 6.353, "beta": 90.42}, "sites": [["Ni", "2a", 0, 0, 0], ["Cu", "2d", 0.5, 0, 0.5], ["Sb", "4e", 0.1225, 0.134, 0.6362], ["Sb", "4e", 0.3619, 0.627, 0.6245]], "relaxed_in": "r²SCAN", "starting_structure": "a calculated one from the Alexandria database"}, "ground_state": {"method": "r²SCAN", "program": "our DFT code", "energy_above_hull_meV_per_atom": 70, "magnetic_order": "none"}, "run_times": {"this_property": ["Our DFT code, r²SCAN single point with Bader charges (12 atoms, 360 k-points): 14 s on 16 vCPUs (AMD EPYC)."]}}